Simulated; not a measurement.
{"formula": "Zr5Sn3", "space_group": "P6_3/mcm", "property": "relaxed structure and ground state", "method": {"name": "r²SCAN+rVV10", "program": "dft", "spin_orbit_shift_from": {"band gap": "r²SCAN+rVV10+SOC", "formation energy": "r²SCAN+rVV10+SOC"}, "in_general": "The crystal is relaxed with density functional theory in a plane-wave PAW code, using r²SCAN+rVV10, with spin. That is r²SCAN, a meta-GGA functional, with the nonlocal rVV10 term for dispersion forces. DFT starts from a learned potential's guess (PET-MAD or PET-OMat) where that lies near the starting structure, and from the starting structure too where the guess goes far. A few collinear magnetic orders are tried wherever a moment survives, and the relaxation keeps the starting symmetry unless such an order lowers it. All this is at 0 K, for perfectly ordered crystals, without zero-point energy, spin–orbit coupling or a Hubbard U."}, "values": {"volume_Å3_per_atom": 22.56, "density_g_per_cm3": 7.47, "formation_energy_eV_per_atom": -0.668, "cohesive_energy_eV_per_atom": 5.71, "band_gap_eV": 0.0, "formation_energy_with_spin_orbit_eV_per_atom": -0.67, "band_gap_with_spin_orbit_eV": 0.0, "magnetic_order": "none"}, "structure": {"cell": {"a": 8.496, "c": 5.773}, "sites": [["Zr", "4d", "1/3", "2/3", 0], ["Zr", "6g", 0.2478, 0, 0.25], ["Sn", "6g", 0.6085, 0, 0.25]], "relaxed_in": "r²SCAN+rVV10", "starting_structure": "a calculated one from the Materials Project", "before_relaxation": {"space_group": "P6_3/mcm", "cell": {"a": 8.524, "c": 5.798}, "sites": [["Zr", "4d", "1/3", "2/3", 0], ["Zr", "6g", 0.2493, 0, 0.25], ["Sn", "6g", 0.6092, 0, 0.25]]}}, "notes_on_the_results": {"notes": ["Relaxed Zr₅Sn₃: space group P6_3/mcm, 16 atoms in the primitive cell, 22.56 Å³ per atom, 7.47 g/cm³", "Neighbours: Zr1 has 8 Zr (2 at 2.89 and 6 at 3.56 Å) and 6 Sn at 2.99 Å. Zr2 has 5 Sn (2 at 2.91, 1 at 3.07 and 2 at 3.13 Å) and 10 Zr (4 at 3.56, 4 at 3.57 and 2 at 3.65 Å). Sn has 9 Zr at 2.91 to 3.13 Å and 2 Sn at 3.43 Å.", "Formation energy: −0.668 eV per atom, from ω-Zr (space group P6/mmm, lower in r²SCAN+rVV10 than its usual form) and grey Sn (space group Fd-3m).", "Magnetism: no moments.", "This is the lowest state found from eight collinear starts. On the structure relaxed from parallel spins, rougher runs with fewer k-points give the states these energies in meV per magnetic atom: parallel, −0.8; no moments, 0. The differences below zero are too small for those runs to tell, and weren't followed up. The atoms that count as magnetic here are 2/5 of the Zr.", "Band gap (r²SCAN+rVV10): none, so it is a metal. The density of states at the Fermi level, averaged over about 0.1 eV, is 0.48 per eV per atom.", "In r²SCAN+rVV10 it is a metal with spin–orbit coupling and without it. The coupling hardly changes the density of states at the Fermi level.", "In r²SCAN+rVV10 the coupling lowers the formation energy by 0.002 eV per atom, to −0.670."]}, "run_times": {"this_calculation": ["r²SCAN+rVV10 single point, 3 runs (16 atoms): from 12 s (150 k-points, light settings) to 27 s (36 k-points, spin-polarised) on 4 vCPUs, summing to 51 s.", "r²SCAN+rVV10 single point, 9 runs: from 7 s (16 atoms, 150 k-points, spin-polarised, light settings) to 76 s (32 atoms, 75 k-points, spin-polarised, light settings) on 16 vCPUs, summing to 4.7 min.", "r²SCAN+rVV10 relaxation (16 atoms, 175 k-points, 5 steps): 18 s on 16 vCPUs (AMD EPYC).", "r²SCAN+rVV10 single point with band energies (16 atoms, 175 k-points, bands at 78 k-points): 21 s on 16 vCPUs (Intel Xeon).", "r²SCAN+rVV10 single point with density of states (16 atoms, 80 k-points, 640-point k-mesh for the density of states): 10 s on 16 vCPUs (Intel Xeon).", "r²SCAN+rVV10+SOC single point with density of states (16 atoms, 80 k-points, 640-point k-mesh for the density of states): 60 s on 16 vCPUs (AMD EPYC).", "Together these used 1.8 vCPU-hours."]}}